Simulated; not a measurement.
{"formula": "Y(SeO3)F", "space_group": "P-1", "property": "elastic stiffness", "method": {"name": "r²SCAN, from the stresses under strains of about 1% with the atoms relaxed, at 0 K", "program": "dft", "known_error": "In our tests of r²SCAN on semiconductors and insulators without moments, the bulk modulus was typically 6% from the measured one (167 crystals), and the shear modulus 4%, mostly too high (57)."}, "notes": ["The constants are the independent ones, in Voigt's notation, with x along a and y in the plane of a and b.", "The first three moduli are a polycrystal's, as Hill's means of Reuss's and Voigt's bounds, and they give the sound speeds and the Debye temperature. The hydrostatic bulk modulus is a single crystal's, in the limit of zero pressure. The minimum conductivity is Cahill's estimate of what vibrations alone would carry in the same solid fully disordered, at high temperature, and isn't the crystal's.", "An elastically stable crystal can still have unstable vibrations.", "The remaining notes are on the crystal's structure and ground state.", "The gap in r²SCAN is typically 20 to 30% too narrow, by our tests."], "caution": "Some of these results are doubtful; see the notes after them.", "values": {"bulk_modulus_GPa": 36.8, "shear_modulus_GPa": 24.4, "young_modulus_GPa": 59.9, "poisson_ratio": 0.23, "elastically_stable": true, "elastic_constants_GPa": {"C11": 145, "C12": 7.7, "C13": -7.1, "C22": 129, "C23": 19.0, "C33": 141, "C44": 27.6, "C55": 11.7, "C66": 12.4, "C14": -10.0, "C15": -6.7, "C16": 6.5, "C24": -15.1, "C25": -2.2, "C26": -20.3, "C34": -21.7, "C35": -20.0, "C36": -0.8, "C45": -4.5, "C46": -0.4, "C56": -0.1}, "density_g_per_cm3": 3.98, "hydrostatic_bulk_modulus_GPa": 23.2, "bulk_modulus_bounds_GPa": [23.2, 50.4], "shear_modulus_bounds_GPa": [12.1, 36.7], "universal_anisotropy_index": 11, "bulk_over_shear_modulus": 1.51, "young_moduli_along_x_y_z_GPa": [117, 83.5, 65.3], "linear_compressibilities_along_x_y_z_per_TPa": [11.6, 11.9, 19.6], "longitudinal_sound_speed_km_per_s": 4.17, "transverse_sound_speed_km_per_s": 2.48, "mean_sound_speed_km_per_s": 2.74, "debye_temperature_K": 322, "minimum_lattice_thermal_conductivity_W_per_m_K": 0.79}, "structure": {"cell": {"a": 4.366, "b": 6.53, "c": 6.958, "alpha": 92.4, "beta": 95.03, "gamma": 96.49}, "sites": [["Y", "2i", 0.0414, 0.1359, 0.2573], ["Se", "2i", 0.18, 0.3554, 0.7783], ["O", "2i", -0.0075, 0.817, 0.0713], ["O", "2i", 0.0889, 0.4867, 0.2695], ["O", "2i", 0.1167, 0.177, 0.5857], ["F", "2i", 0.4583, 0.8422, 0.7589]], "relaxed_in": "r²SCAN", "starting_structure": "a calculated one from the Open Quantum Materials Database"}, "ground_state": {"method": "r²SCAN", "program": "dft", "energy_above_hull_meV_per_atom": 10, "magnetic_order": "none"}, "notes_on_the_results": {"notes": ["The crystal is so anisotropic that its polycrystal's moduli are only a rough guide.", "The remaining notes are on the crystal's structure and ground state.", "Another structure of this formula, one from the Materials Project in space group P2_1/c, lies 7 meV per atom below the crystal."]}, "run_times": {"this_property": ["r²SCAN relaxation in a fixed cell for the elastic constants, 13 runs (12 atoms, 108 k-points): from 10 s (5 steps) to 41 s (6 steps) on 16 vCPUs, summing to 5.0 min."]}}